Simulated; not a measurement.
{"formula": "YSc2N3", "space_group": "Immm", "property": "phonon spectrum", "method": {"name": "harmonic phonons by finite displacements in r²SCAN", "program": "The DFT code for the forces and phonopy 4.13 for the interpolation, with our own scripts for the force constants and sums", "known_error": "In our tests of r²SCAN on insulators without moments, the highest optical frequency at Γ, without any longitudinal shift, was typically 1.3% from the measured one (91 crystals) and the entropy at 298 K 1.2% (62), with nine in ten within about 6 and 4%, but one soft polar mode was 30% too low."}, "notes": ["The force constants are from frozen waves at 12 distinct wavevectors, on a superlattice that is at least 11 Å across.", "The LO–TO splitting is from Born charges and ε∞ found by perturbation theory with r²SCAN.", "The optical frequencies at Γ are without the shift of the longitudinal modes.", "The sums over the modes are given whether or not the crystal survives to each temperature, and leave out anharmonicity and thermal expansion.", "An instability between the calculated wavevectors could be missed, as could a weak one to a uniform strain.", "The Debye temperature is that of a Debye spectrum with the same mean frequency, and can lie far from the usual one, which rests on the sound waves.", "The dispersion's lines are in the reciprocal axes of the conventional cell, and run from Γ up to the wave that doubles the primitive cell. A point with * is interpolated, which is least sure for the lowest branches, and can make a real mode imaginary. At ζ = 0 the longitudinal modes have their shift for that direction.", "Wavevectors q are in the reciprocal axes of the conventional cell."], "caution": "The crystal's structure or ground state is in some doubt; see the notes after the results.", "values": {"has_imaginary_modes": false, "highest_frequency_cm-1": 665, "optical_frequencies_at_gamma_cm-1": [147, 163, 196, 205, 226, 234, 272, 308, 351, 402, 453, 457, 509, 538, 557], "highest_longitudinal_frequency_at_gamma_cm-1": 631, "frequencies_at_zone_boundary_cm-1": {"q = (0, 0, 1)": [124, 134, 136, 177, 194, 196, 253, 254, 258, 282, 288, 335, 414, 415, 426, 536, 597, 651], "q = (0, 1/2, 1/2)": [135, 142, 181, 183, 186, 189, 257, 265, 295, 342, 378, 393, 427, 438, 438, 580, 592, 663], "q = (1/2, 0, 1/2)": [166, 178, 190, 196, 204, 223, 273, 283, 333, 337, 358, 362, 382, 465, 471, 506, 561, 594], "q = (1/2, 1/2, 0)": [168, 172, 204, 209, 240, 251, 307, 318, 366, 382, 404, 407, 459, 462, 479, 544, 550, 634]}, "dispersion_cm-1": {"(ζ, 0, 0)": {"ζ = 0": [0, 0, 0, 163, 191, 205, 226, 234, 272, 308, 343, 351, 453, 457, 509, 538, 557, 620], "ζ = 1/4*": [109, 126, 206, 220, 228, 242, 251, 278, 288, 290, 336, 419, 419, 493, 494, 507, 508, 632], "ζ = 1/2": [162, 187, 190, 201, 218, 221, 273, 276, 335, 345, 357, 379, 380, 452, 472, 506, 548, 604], "ζ = 3/4*": [154, 162, 175, 200, 203, 244, 252, 278, 284, 298, 328, 346, 402, 413, 507, 514, 587, 594], "ζ = 1": [124, 134, 136, 177, 194, 196, 253, 254, 258, 282, 288, 335, 414, 415, 426, 536, 597, 651]}, "(0, ζ, 0)": {"ζ = 0": [0, 0, 0, 147, 196, 205, 226, 234, 266, 308, 351, 402, 444, 453, 457, 538, 557, 628], "ζ = 1/4*": [88, 90, 141, 175, 202, 205, 210, 233, 258, 327, 378, 401, 446, 447, 451, 558, 571, 643], "ζ = 1/2": [135, 142, 180, 183, 186, 193, 232, 253, 301, 335, 379, 402, 412, 433, 438, 585, 591, 664], "ζ = 3/4*": [134, 145, 149, 155, 199, 205, 257, 259, 290, 320, 321, 348, 410, 423, 427, 561, 599, 659], "ζ = 1": [124, 134, 136, 177, 194, 196, 253, 254, 258, 282, 288, 335, 414, 415, 426, 536, 597, 651]}, "(0, 0, ζ)": {"ζ = 0": [0, 0, 0, 147, 163, 196, 205, 234, 272, 303, 351, 402, 453, 457, 507, 509, 557, 631], "ζ = 1/4*": [43, 46, 76, 162, 173, 188, 214, 229, 273, 291, 351, 400, 449, 452, 486, 515, 567, 635], "ζ = 1/2": [77, 86, 144, 169, 190, 192, 221, 232, 266, 273, 343, 398, 433, 433, 448, 526, 582, 643], "ζ = 3/4*": [105, 118, 152, 188, 189, 195, 235, 249, 254, 268, 321, 367, 404, 419, 437, 533, 593, 649], "ζ = 1": [124, 134, 136, 177, 194, 196, 253, 254, 258, 282, 288, 335, 414, 415, 426, 536, 597, 651]}}, "density_of_states": {"bin_width_cm-1": 40, "percent_of_modes": [0, 0, 2, 6, 13, 12, 8, 8, 8, 9, 8, 7, 4, 4, 6, 3, 2]}, "mean_frequency_cm-1": 341, "mean_frequency_by_element_cm-1": {"Y": 209, "Sc": 257, "N": 441}, "debye_temperature_of_the_mean_frequency_K": 655, "widest_gap_cm-1": 0, "zero_point_energy_meV_per_atom": 63.5, "vibrational_free_energy_meV_per_atom": {"50 K": 63, "100 K": 63, "200 K": 55, "298 K": 41, "600 K": -42, "1000 K": -207}, "vibrational_entropy_J_per_K_mol_atoms": {"50 K": 0.4, "100 K": 3.1, "200 K": 10.9, "298 K": 18.0, "600 K": 33.3, "1000 K": 45.5}, "isochoric_heat_capacity_J_per_K_mol_atoms": {"50 K": 1.5, "100 K": 7.0, "200 K": 15.6, "298 K": 19.7, "600 K": 23.4, "1000 K": 24.4}, "isochoric_specific_heat_at_298_K_J_per_g_K": 0.534, "mean_on_site_force_constant_N_per_m": {"Y": 265, "Sc": 199, "N": 172}, "rms_displacement_along_one_axis_at_298_K_Å": {"Y": 0.054, "Sc": 0.063, "N": 0.068}, "rms_displacement_along_one_axis_at_0_K_Å": {"Y": 0.032, "Sc": 0.041, "N": 0.055}, "rms_displacement_by_axis_at_298_K_Å": {"Y": {"a": 0.053, "b": 0.053, "c": 0.057}, "Sc": {"a": 0.063, "b": 0.065, "c": 0.06}, "N": {"a": 0.068, "b": 0.069, "c": 0.067}}}, "structure": {"cell": {"a": 3.27, "b": 4.663, "c": 9.843}, "sites": [["Y", "2a", 0, 0, 0], ["Sc", "4i", 0, 0, 0.3315], ["N", "2d", 0.5, 0, 0.5], ["N", "4j", 0.5, 0, 0.1762]], "relaxed_in": "r²SCAN", "starting_structure": "a calculated one from the Alexandria database"}, "ground_state": {"method": "r²SCAN", "program": "dft", "energy_above_hull_meV_per_atom": 62, "magnetic_order": "none"}, "notes_on_the_results": {"notes": ["The zone's boundary is listed only where a wave doubles the cell. The softest mode there has 78% of its kinetic energy on Y and 19% on Sc, and moves the atoms mostly along a. Y moves furthest.", "The spectrum has no gap wider than 6 cm⁻¹.", "The remaining notes are on the crystal's structure and ground state.", "In r²SCAN, a gap as narrow as this crystal's is often half the real one, or less."]}, "run_times": {"this_property": ["r²SCAN single point (6 atoms, 1,024 k-points): 16 s on 4 vCPUs (Intel Xeon).", "r²SCAN single point, 62 runs: from 9 s (6 atoms, 1,024 k-points) to 2.2 min (24 atoms, 256 k-points) on 16 vCPUs, summing to 43 min.", "r²SCAN DFPT permittivity and Born charges with their ground state (6 atoms, 320 k-points, 2,160-point k-mesh for the density and further k-points of its own for the field's response): 55 s on 16 vCPUs (AMD EPYC).", "phonopy, phonon spectrum and thermal properties from given force constants (6 atoms): 3 s on 4 vCPUs (Intel Xeon).", "phonopy, phonon density of states from given force constants (6 atoms): 2 s on 4 vCPUs (Intel Xeon).", "phonopy, phonon dispersion from given force constants (6 atoms): 2 s on 4 vCPUs (Intel Xeon).", "Together these used 12 vCPU-hours."]}}